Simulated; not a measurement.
{"formula": "Sr2CaRh", "space_group": "Cmcm", "property": "one free layer's structure and bands, and the energy to peel it off the crystal", "method": {"name": "r²SCAN+rVV10", "program": "dft", "known_error": "In our tests its exfoliation energies lay within the wide scatter of measurements for three crystals and 35% under the one measurement for a fourth, and of gapless layers only graphene has been compared, whose work function it put 0.3 eV too low."}, "notes": ["The layer's values leave out spin–orbit coupling.", "The layer was relaxed with about 14 Å of vacuum between its images, keeping its symmetry, and wasn't tested for distortions or unstable vibrations. Its cell is converged to about 0.3% by its stress, with any steps made between relaxations in fixed cells.", "The space group and the ground state are the bulk crystal's, as are the sizes of the errors in the later notes, though their warnings about the method hold for the layer too."], "caution": "Some of these results are doubtful; see the notes after them.", "structure": {"free_layer": {"layer_group_in_its_standard_setting": "pmmn", "cell": {"a": 4.194, "b": 10.003, "gamma": 90.0}, "columns": ["element", "x", "y", "height_Å"], "atoms": [["Sr", 0.75, 0.5702, -1.381], ["Sr", 0.75, 0.9298, -1.381], ["Sr", 0.25, 0.0702, 1.381], ["Sr", 0.25, 0.4298, 1.381], ["Ca", 0.25, 0.25, -1.916], ["Ca", 0.75, 0.75, 1.916], ["Rh", 0.75, 0.25, -0.088], ["Rh", 0.25, 0.75, 0.088]], "relaxed_in": "r²SCAN+rVV10"}, "bulk_crystal": {"cell": {"a": 4.131, "b": 13.457, "c": 9.893}, "sites": [["Sr", "8f", 0, 0.1473, 0.071], ["Ca", "4c", 0, 0.4052, 0.25], ["Rh", "4c", 0, 0.7628, 0.25]], "relaxed_in": "r²SCAN+rVV10", "starting_structure": "a calculated one from the Alexandria database"}}, "values": {"exfoliation_energy_meV_per_Å2": 49.9, "exfoliation_energy_meV_per_atom": 255, "layer_band_gap_eV": 0.0, "layer_states_at_fermi_level_per_eV_per_atom": 0.44, "layer_work_function_eV": 2.77, "layer_magnetic_order": "none", "layer_thickness_between_outermost_nuclei_Å": 3.83, "layer_strain_when_freed_percent": {"least": 1.1, "greatest": 1.5}, "layer_spacing_in_the_crystal_Å": 6.73, "shortest_contact_between_layers_Å": 4.2}, "ground_state": {"method": "r²SCAN+rVV10", "program": "dft", "energy_above_hull_meV_per_atom": 36, "magnetic_order": "none"}, "notes_on_the_results": {"notes": ["Those differ slightly, which adds to the error of any difference between the runs, and can by itself fail a check.", "The shortest contact between the crystal's layers is Sr–Sr, which may be partly a chemical bond, unlike those in the van der Waals crystals of our tests."]}, "run_times": {"this_property": ["r²SCAN+rVV10 single point, 9 runs (8 atoms, 840 k-points): 22 to 43 s each on 16 vCPUs (AMD EPYC), summing to 4.7 min.", "r²SCAN+rVV10 single point (8 atoms, 78 k-points, cell with vacuum): 30 s on 4 vCPUs (AMD EPYC).", "r²SCAN+rVV10 single point (8 atoms, 84 k-points, cell with vacuum): 67 s on 4 vCPUs (AMD EPYC).", "r²SCAN+rVV10 single point, 2 runs (8 atoms, 84 k-points, spin-polarised, cell with vacuum): 82 to 84 s each on 16 vCPUs (AMD EPYC).", "r²SCAN+rVV10 relaxation in a fixed cell, 4 runs (8 atoms, 84 k-points, cell with vacuum, 4 steps): 15 to 16 s each on 16 vCPUs (AMD EPYC), summing to 62 s.", "r²SCAN+rVV10 single point with band energies (8 atoms, 78 k-points, bands at 84 k-points, cell with vacuum): 17 s on 16 vCPUs (AMD EPYC).", "Together these used 2.4 vCPU-hours."]}}